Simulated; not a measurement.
{"formula": "Rb4NaCu3F12", "space_group": "I4/mmm", "property": "band gap", "method": {"name": "HSE06, without phonons or spin–orbit coupling", "program": "dft", "known_error": "In our tests on 44 magnetic insulators of 3d metals, HSE06 missed the measured gap, mostly an edge of absorption, by 0.7 eV on average, and was usually too wide."}, "notes": ["HSE06 can hold up moments and open a false gap in a compound of more than divalent copper that is really a metal.", "The remaining notes are on the crystal's structure and ground state.", "r²SCAN can choose the wrong magnetic order, or give one to a crystal that really has none."], "caution": "The crystal's structure or ground state is in some doubt; see the notes after the results.", "values": {"band_gap_eV": 1.61, "gap_type": null, "least_direct_gap_eV": null}, "structure": {"cell": {"a": 8.325, "c": 8.143}, "sites": [["Rb", "8f", 0.25, 0.25, 0.25], ["Na", "2a", 0, 0, 0], ["Cu", "2b", 0, 0, 0.5], ["Cu", "4c", 0, 0.5, 0], ["F", "4d", 0, 0.5, 0.25], ["F", "4e", 0, 0, 0.2695], ["F", "8i", 0.2766, 0, 0], ["F", "8j", 0.2629, 0.5, 0]], "relaxed_in": "r²SCAN", "starting_structure": "a calculated one from the Alexandria database"}, "ground_state": {"method": "r²SCAN", "program": "dft", "energy_above_hull_meV_per_atom": 0, "band_gap_eV": 0.4, "magnetic_order": "antiferromagnetic", "kind_of_order_is_decided_in_this_method": false}, "notes_on_the_results": {"notes": ["Whether the gap is direct is left open, since the calculated cell, of 40 atoms, is nearly 8 copies of a smaller one, whose bands it folds together.", "The remaining notes are on the crystal's structure and ground state.", "The crystal's relaxation began in space group Im-3m with 20 atoms in the primitive cell, and didn't keep that symmetry.", "The magnetic order is undecided, since the states that were compared may fill their orbitals differently.", "Against the structure on which the magnetic orders were first compared, the lowest one's relaxation strains the crystal by up to 1.3% and shifts atoms by up to 0.11 Å."]}, "run_times": {"this_property": ["HSE06 single point with band energies (40 atoms, 3×3×3 k-mesh, bands at 5 k-points, spin-polarised): 1.9 min on 32 vCPUs (Intel Xeon)."]}}